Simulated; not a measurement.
{"series": "Ions by the loss of O from RhOFₙ, in the gas", "what_changes": "the number of F ligands, n", "about": "These values are gathered from the members' own records, and the series may have further members that aren't given here. A pair of members is compared in the methods that have both. The methods disagree on it if two put it in opposite orders, each by more than any stated margin, and it's otherwise too close to tell if one is within that margin. Signs are counted likewise. A percentage is null where the mean size is within the margin. Agreement between methods doesn't show that they're right.", "quantities": [{"quantity": "the threshold at 0 K of dissociative attachment, with the electron on what is lost, in eV", "methods_and_checks": ["A threshold is the least energy that an electron has to bring for the parts at rest, with no barrier or resonance calculated, and a negative one means that the step gives out energy. Single points in PySCF, in a triple-zeta basis with diffuse functions (quadruple zeta for CCSD(T)), on ωB97X-D3(BJ) structures, with a shared spin–orbit shift and, unless the value is vertical, zero-point energy. A member may never have been made. Each ion has the lowest form that any start reached. Other isomers weren't searched for, and may lie lower. Thresholds of attachment aren't checked against measurements."], "members": [{"member": "e⁻ + RhO → Rh + O⁻", "note": "The doublet of Rh lies too close to its quartet to be sure of its spin. One determinant may give only part of the spin–orbit lowering of the free Rh, so thresholds that produce it may be too high.", "ωB97M-V": 2.58, "PBE0-D3(BJ)": 2.6, "r²SCAN-D4": 2.92, "B2GP-PLYP-D3(BJ)": 2.89, "CCSD(T)": 2.72}, {"member": "e⁻ + RhOF → RhF + O⁻", "note": "ωB97M-V is 0.43 eV from CCSD(T) for this value, so the main value is unsure. In r²SCAN-D4, RhF slid away from the electronic state that it started in.", "ωB97M-V": 2.47, "PBE0-D3(BJ)": 2.75, "r²SCAN-D4": 3.04, "B2GP-PLYP-D3(BJ)": 2.96, "CCSD(T)": 2.9}, {"member": "e⁻ + RhOF2 → RhF2 + O⁻", "note": "ωB97M-V is 0.56 eV from CCSD(T) for this value, so the main value is unsure. CCSD(T) is unsure, since its triples move it by 0.77 eV for this value.", "ωB97M-V": 1.32, "PBE0-D3(BJ)": 1.66, "r²SCAN-D4": 2.3, "B2GP-PLYP-D3(BJ)": 2.09, "CCSD(T)": 1.88}], "agreement": {"margin": 0.05, "all methods": {"on_each_member's_sign": {"agree": 3, "disagree": 0}, "on_each_pair's_order": {"agree": 2, "disagree": 1}}, "PBE0-D3(BJ) against ωB97M-V": {"on_each_member's_sign": {"agree": 3, "disagree": 0}, "on_each_pair's_order": {"agree": 2, "disagree": 1}, "mean_difference": 0.213, "mean_absolute_difference_as_percent_of_the_mean_size": 10.0, "mean_absolute_difference_in_changes_between_members_as_percent_of_their_mean_size": 25.4}, "r²SCAN-D4 against ωB97M-V": {"on_each_member's_sign": {"agree": 3, "disagree": 0}, "on_each_pair's_order": {"agree": 2, "disagree": 1}, "mean_difference": 0.63, "mean_absolute_difference_as_percent_of_the_mean_size": 29.7, "mean_absolute_difference_in_changes_between_members_as_percent_of_their_mean_size": 50.8}, "B2GP-PLYP-D3(BJ) against ωB97M-V": {"on_each_member's_sign": {"agree": 3, "disagree": 0}, "on_each_pair's_order": {"agree": 2, "disagree": 1}, "mean_difference": 0.523, "mean_absolute_difference_as_percent_of_the_mean_size": 24.6, "mean_absolute_difference_in_changes_between_members_as_percent_of_their_mean_size": 36.5}, "CCSD(T) against ωB97M-V": {"on_each_member's_sign": {"agree": 3, "disagree": 0}, "on_each_pair's_order": {"agree": 2, "disagree": 1}, "mean_difference": 0.377, "mean_absolute_difference_as_percent_of_the_mean_size": 17.7, "mean_absolute_difference_in_changes_between_members_as_percent_of_their_mean_size": 33.3}}}, {"quantity": "the threshold at 0 K of dissociative ionisation, in eV", "methods_and_checks": ["A threshold is the least energy that an electron has to bring for the parts at rest, with no barrier or resonance calculated, and a negative one means that the step gives out energy. Single points in PySCF, in a triple-zeta basis with diffuse functions (quadruple zeta for CCSD(T)), on ωB97X-D3(BJ) structures, with a shared spin–orbit shift and, unless the value is vertical, zero-point energy. A member may never have been made. Each ion has the lowest form that any start reached. Other isomers weren't searched for, and may lie lower. The check that follows covers only the members that are marked as within it. On 16 measured thresholds of dissociative ionisation (of halomethanes, three hydrides and three carbonyls), ωB97M-V is off by a mean of 0.25 eV (2.1%), which passes the limit of 3% that was set beforehand, as do its trends."], "members": [{"member": "e⁻ + RhO → Rh⁺ + O + 2 e⁻", "note": "ωB97M-V is 0.40 eV from CCSD(T) for this value, so the main value is unsure. CCSD(T) is unsure, since its triples move it by 0.83 eV for this value. Its own record has more doubts.", "ωB97M-V": 11.16, "PBE0-D3(BJ)": 11.49, "r²SCAN-D4": 12.11, "B2GP-PLYP-D3(BJ)": 11.66, "CCSD(T)": 11.55}, {"member": "e⁻ + RhOF → RhF⁺ + O + 2 e⁻", "note": "CCSD(T) is unsure, since its triples move it by 0.66 eV for this value.", "ωB97M-V": 13.1, "PBE0-D3(BJ)": 13.18, "r²SCAN-D4": 13.54, "B2GP-PLYP-D3(BJ)": 13.5, "CCSD(T)": 13.4}, {"member": "e⁻ + RhOF2 → RhF2⁺ + O + 2 e⁻", "note": "ωB97M-V is 0.53 eV from CCSD(T) for this value, so the main value is unsure. CCSD(T) is unsure, since its triples move it by 0.64 eV for this value.", "ωB97M-V": 13.57, "PBE0-D3(BJ)": 13.71, "r²SCAN-D4": 14.29, "B2GP-PLYP-D3(BJ)": 14.23, "CCSD(T)": 14.09}], "agreement": {"margin": 0.05, "all methods": {"on_each_member's_sign": {"agree": 3, "disagree": 0}, "on_each_pair's_order": {"agree": 3, "disagree": 0}}, "PBE0-D3(BJ) against ωB97M-V": {"on_each_member's_sign": {"agree": 3, "disagree": 0}, "on_each_pair's_order": {"agree": 3, "disagree": 0}, "mean_difference": 0.183, "mean_absolute_difference_as_percent_of_the_mean_size": 1.5, "mean_absolute_difference_in_changes_between_members_as_percent_of_their_mean_size": 10.4}, "r²SCAN-D4 against ωB97M-V": {"on_each_member's_sign": {"agree": 3, "disagree": 0}, "on_each_pair's_order": {"agree": 3, "disagree": 0}, "mean_difference": 0.703, "mean_absolute_difference_as_percent_of_the_mean_size": 5.6, "mean_absolute_difference_in_changes_between_members_as_percent_of_their_mean_size": 21.2}, "B2GP-PLYP-D3(BJ) against ωB97M-V": {"on_each_member's_sign": {"agree": 3, "disagree": 0}, "on_each_pair's_order": {"agree": 3, "disagree": 0}, "mean_difference": 0.52, "mean_absolute_difference_as_percent_of_the_mean_size": 4.1, "mean_absolute_difference_in_changes_between_members_as_percent_of_their_mean_size": 10.8}, "CCSD(T) against ωB97M-V": {"on_each_member's_sign": {"agree": 3, "disagree": 0}, "on_each_pair's_order": {"agree": 3, "disagree": 0}, "mean_difference": 0.403, "mean_absolute_difference_as_percent_of_the_mean_size": 3.2, "mean_absolute_difference_in_changes_between_members_as_percent_of_their_mean_size": 9.1}}}, {"quantity": "the threshold at 0 K of dissociative attachment, with the electron on what remains, in eV", "methods_and_checks": ["A threshold is the least energy that an electron has to bring for the parts at rest, with no barrier or resonance calculated, and a negative one means that the step gives out energy. Single points in PySCF, in a triple-zeta basis with diffuse functions (quadruple zeta for CCSD(T)), on ωB97X-D3(BJ) structures, with a shared spin–orbit shift and, unless the value is vertical, zero-point energy. A member may never have been made. Each ion has the lowest form that any start reached. Other isomers weren't searched for, and may lie lower. Thresholds of attachment aren't checked against measurements."], "members": [{"member": "e⁻ + RhO → Rh⁻ + O", "note": "One determinant may give only part of the spin–orbit lowering of the free Rh⁻, so thresholds that produce it may be too high.", "ωB97M-V": 3.04, "PBE0-D3(BJ)": 3.05, "r²SCAN-D4": 3.4, "B2GP-PLYP-D3(BJ)": 3.29, "CCSD(T)": 2.98}, {"member": "e⁻ + RhOF → RhF⁻ + O", "note": "The methods disagree on the spin of RhF⁻: the doublet is lower in ωB97M-V, by up to 0.05 eV. The relaxed RhF⁻ is taken as the quartet in every method. CCSD(T) is unsure, since its triples move it by 0.61 eV for this value. Its own record has more doubts.", "ωB97M-V": 2.85, "PBE0-D3(BJ)": 2.83, "r²SCAN-D4": 3.1, "B2GP-PLYP-D3(BJ)": 3.07, "CCSD(T)": 2.95}, {"member": "e⁻ + RhOF2 → RhF2⁻ + O", "note": "CCSD(T) is unsure, since its triples move it by 0.87 eV for this value.", "ωB97M-V": 0.28, "PBE0-D3(BJ)": 0.6, "r²SCAN-D4": 1.24, "B2GP-PLYP-D3(BJ)": 0.83, "CCSD(T)": 0.61}], "agreement": {"margin": 0.05, "all methods": {"on_each_member's_sign": {"agree": 3, "disagree": 0}, "on_each_pair's_order": {"agree": 2, "disagree": 0, "too_close_to_tell": 1}}, "PBE0-D3(BJ) against ωB97M-V": {"on_each_member's_sign": {"agree": 3, "disagree": 0}, "on_each_pair's_order": {"agree": 3, "disagree": 0}, "mean_difference": 0.103, "mean_absolute_difference_as_percent_of_the_mean_size": 5.7, "mean_absolute_difference_in_changes_between_members_as_percent_of_their_mean_size": 12.3}, "r²SCAN-D4 against ωB97M-V": {"on_each_member's_sign": {"agree": 3, "disagree": 0}, "on_each_pair's_order": {"agree": 3, "disagree": 0}, "mean_difference": 0.523, "mean_absolute_difference_as_percent_of_the_mean_size": 25.4, "mean_absolute_difference_in_changes_between_members_as_percent_of_their_mean_size": 25.7}, "B2GP-PLYP-D3(BJ) against ωB97M-V": {"on_each_member's_sign": {"agree": 3, "disagree": 0}, "on_each_pair's_order": {"agree": 3, "disagree": 0}, "mean_difference": 0.34, "mean_absolute_difference_as_percent_of_the_mean_size": 16.5, "mean_absolute_difference_in_changes_between_members_as_percent_of_their_mean_size": 12.0}, "CCSD(T) against ωB97M-V": {"on_each_member's_sign": {"agree": 3, "disagree": 0}, "on_each_pair's_order": {"agree": 2, "disagree": 0, "too_close_to_tell": 1}, "mean_difference": 0.123, "mean_absolute_difference_as_percent_of_the_mean_size": 7.9, "mean_absolute_difference_in_changes_between_members_as_percent_of_their_mean_size": 14.1}}}]}